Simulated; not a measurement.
{"formula": "K2VCl4F", "space_group": "P4/mmm", "property": "band gap", "method": {"name": "HSE06, without phonons or spin–orbit coupling", "program": "dft", "known_error": "In our tests on 44 magnetic insulators of 3d metals, HSE06 missed the measured gap, mostly an edge of absorption, by 0.7 eV on average, and was usually too wide."}, "notes": ["Whether the gap is direct is judged in the zone of the magnetic cell, which is twice as large as the crystal's primitive cell and folds its bands.", "Excitations within a partly filled d shell can absorb light far below this gap.", "The remaining notes are on the crystal's structure and ground state.", "r²SCAN+U+rVV10 can choose the wrong magnetic order, or give one to a crystal that really has none."], "structure": {"cell": {"a": 7.128, "c": 3.927}, "sites": [["K", "2e", 0, 0.5, 0.5], ["V", "1a", 0, 0, 0], ["Cl", "4j", 0.2364, 0.2364, 0], ["F", "1b", 0, 0, 0.5]], "relaxed_in": "r²SCAN+U+rVV10 (U = 1 eV on V)", "starting_structure": "a calculated one, made by putting other elements into a structure from the Materials Project or the Crystallography Open Database and relaxing it with the learned potential PET-OMat"}, "values": {"band_gap_eV": 3.21, "gap_type": "direct", "least_direct_gap_eV": 3.21, "sizes_of_the_largest_moments_within_atomic_spheres_μB": {"V": 1.54}}, "ground_state": {"method": "r²SCAN+U+rVV10", "program": "dft", "energy_above_hull_meV_per_atom": 0, "band_gap_eV": 1.65, "magnetic_order": "antiferromagnetic"}, "run_times": {"this_property": ["HSE06 single point with band energies (16 atoms, 3×3×3 k-mesh, bands at 5 k-points, spin-polarised): 56 s on 16 vCPUs (Intel Xeon)."]}}